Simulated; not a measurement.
{"formula": "LiTaSiO5", "space_group": "P2_1/c", "property": "Bader charges", "method": {"name": "r²SCAN, with Bader's analysis of the density", "program": "our DFT code", "known_error": "In our tests on over 100 crystals, our DFT code's and VASP's mean charges of an element differed by 0.01 e in the median, and by about 0.3 e at most, in perchlorates, where our DFT code's match a calculation with all the electrons."}, "notes": ["Sites are numbered by element in the order of the structure's list, and are given only where an element's atoms differ by 0.05 e or more.", "A Bader charge is not an oxidation state: in a salt it's usually smaller, and in an alloy it also counts how the atoms share the space.", "Our own script averages the atoms' charges, and gives any maximum of the density on a bond between two like atoms of a non-metal or metalloid to those atoms.", "The values leave out spin–orbit coupling.", "The remaining notes are on the crystal's structure and ground state.", "In a wide-gap oxide of Ti, V, Nb, Ta, Mo or W, the gap in r²SCAN is typically 0 to 15% below the measured edge of absorption, by our tests."], "structure": {"cell": {"a": 7.445, "b": 7.885, "c": 7.471, "beta": 119.45}, "sites": [["Li", "4e", 0.2509, 0.0672, 0.3081], ["Ta", "4e", 0.2484, 0.7395, 0.5083], ["Si", "4e", 0.2495, 0.11, 0.741], ["O", "4e", 0.0573, 0.2425, 0.6466], ["O", "4e", 0.2357, 0.5119, 0.4092], ["O", "4e", 0.2512, 0.6719, 0.7526], ["O", "4e", 0.258, 0.5079, 0.0671], ["O", "4e", 0.4446, 0.2386, 0.8525]], "relaxed_in": "r²SCAN", "starting_structure": "a measured one from the Crystallography Open Database"}, "values": {"mean_charges_e": {"Li": 0.91, "Ta": 3.12, "Si": 3.33, "O": -1.47}, "charges_of_unlike_sites_e": {"O1": -1.53, "O2": -1.47, "O3": -1.28, "O4": -1.55, "O5": -1.53}, "mean_basin_volumes_Å3": {"Li": 3.3, "Ta": 8.9, "Si": 2.8, "O": 16.1}}, "ground_state": {"method": "r²SCAN", "program": "our DFT code", "energy_above_hull_meV_per_atom": 0, "magnetic_order": "none"}, "run_times": {"this_property": ["Our DFT code, r²SCAN single point with Bader charges (32 atoms, 5×5×5 k-mesh): 23 s on 16 vCPUs (AMD EPYC)."]}}